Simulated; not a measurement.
{"formula": "K2(H6TeO6)(SeO4)", "space_group": "C2/c", "property": "elastic stiffness", "method": {"name": "r²SCAN, from the stresses under strains of about 1% with the atoms relaxed, at 0 K", "program": "dft", "known_error": "In our tests of r²SCAN on semiconductors and insulators without moments, the bulk modulus was typically 6% from the measured one (167 crystals), and the shear modulus 4%, mostly too high (57)."}, "notes": ["The constants are the independent ones, in Voigt's notation, with x along a and y in the plane of a and b.", "The first three moduli are a polycrystal's, as Hill's means of Reuss's and Voigt's bounds, and they give the sound speeds and the Debye temperature. The hydrostatic bulk modulus is a single crystal's, in the limit of zero pressure. The minimum conductivity is Cahill's estimate of what vibrations alone would carry in the same solid fully disordered, at high temperature, and isn't the crystal's.", "An elastically stable crystal can still have unstable vibrations.", "The values leave out spin–orbit coupling.", "The remaining notes are on the crystal's structure and ground state.", "The gap in r²SCAN is typically 20 to 30% too narrow, by our tests."], "caution": "Some of these results are doubtful; see the notes after them.", "structure": {"cell": {"a": 11.575, "b": 6.424, "c": 13.753, "beta": 105.98}, "sites": [["K", "8f", 0.1513, 0.1958, 0.6394], ["H", "8f", 0.0951, 0.4824, 0.4326], ["H", "8f", 0.1059, 0.015, 0.8927], ["H", "8f", 0.1618, 0.3009, 0.14], ["Te", "4c", 0.25, 0.25, 0], ["Se", "4e", 0, 0.2878, 0.25], ["O", "8f", 0.0342, 0.4343, 0.1629], ["O", "8f", 0.0982, 0.1113, 0.9474], ["O", "8f", 0.1175, 0.1407, 0.3001], ["O", "8f", 0.1713, 0.4834, 0.4873], ["O", "8f", 0.2326, 0.2208, 0.1353]], "relaxed_in": "r²SCAN", "starting_structure": "a calculated one from the Materials Project"}, "values": {"bulk_modulus_GPa": 26.5, "shear_modulus_GPa": 11.3, "young_modulus_GPa": 29.8, "poisson_ratio": 0.31, "elastically_stable": true, "elastic_constants_GPa": {"C11": 52.5, "C12": 14.8, "C13": 22.4, "C22": 41.5, "C23": 20.5, "C33": 33.9, "C44": 19.1, "C55": 20.5, "C66": 6.2, "C15": -3.3, "C25": 6.9, "C35": 4.1, "C46": 5.8}, "density_g_per_cm3": 3.05, "hydrostatic_bulk_modulus_GPa": 26.0, "bulk_modulus_bounds_GPa": [26.0, 27.0], "shear_modulus_bounds_GPa": [8.9, 13.8], "universal_anisotropy_index": 2.9, "bulk_over_shear_modulus": 2.34, "young_moduli_along_x_y_z_GPa": [35.7, 27.9, 18.6], "linear_compressibilities_along_x_y_z_per_TPa": [7.41, 14.3, 16.8], "longitudinal_sound_speed_km_per_s": 3.7, "transverse_sound_speed_km_per_s": 1.93, "mean_sound_speed_km_per_s": 2.16, "debye_temperature_K": 279, "minimum_lattice_thermal_conductivity_W_per_m_K": 0.79}, "ground_state": {"method": "r²SCAN", "program": "dft", "energy_above_hull_meV_per_atom": 0, "magnetic_order": "none"}, "notes_on_the_results": {"notes": ["The crystal is so anisotropic that its polycrystal's shear modulus, and what follows from that, is only a rough guide.", "The remaining notes are on the crystal's structure and ground state.", "The crystal's relaxation began in space group Cc with 40 atoms in the primitive cell, and ended within 0.03 Å of the higher symmetry of space group C2/c."]}, "run_times": {"this_property": ["r²SCAN relaxation in a fixed cell for the elastic constants, 9 runs (40 atoms, 50 k-points): from 21 s (1 step) to 2.1 min (6 steps) on 16 vCPUs, summing to 11 min."]}}